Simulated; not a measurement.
{"formula": "ScGaO3", "space_group": "R-3", "property": "large polarons", "method": {"name": "r²SCAN, by Fröhlich's model and Feynman's solution of it, from the band masses, the Born charges and the vibrations at Γ", "program": "dft", "known_error": "In our tests on six simple semiconductors and halides, the electrons' coupling lay within 20% of the value that follows from measurements in five (listed by Devreese, arXiv:cond-mat/0004497) and was half of it in CuCl (whose measured phonon we took from memory), and holes, edges of d or f bands and compounds of Pb, Bi or Po weren't tested."}, "notes": ["Masses are in electron masses, at the polar phonons' energy from each band edge, and α is the Fröhlich coupling. The model leaves out short-range forces, which can trap a carrier whatever its α.", "Here k is in the reciprocal vectors of the cell that is given.", "The remaining notes are on the crystal's structure and ground state.", "The gap in r²SCAN is typically 20 to 30% too narrow, by our tests."], "caution": "The crystal's structure or ground state is in some doubt; see the notes after the results.", "values": {"electron_frohlich_coupling": 3.24, "electron_polaron_binding_meV": 281, "electron_polaron_mass_m_e": 5.6, "hole_frohlich_coupling": 3.56, "hole_polaron_binding_meV": 312, "hole_polaron_mass_m_e": null, "mean_longitudinal_polar_phonon_meV": 83}, "structure": {"cell": {"a": 5.157, "c": 13.856}, "sites": [["Sc", "6c", 0, 0, 0.141], ["Ga", "6c", 0, 0, 0.3519], ["O", "18f", 0.0158, 0.3099, 0.2529]], "relaxed_in": "r²SCAN", "starting_structure": "a calculated one from the Alexandria database"}, "ground_state": {"method": "r²SCAN", "program": "dft", "energy_above_hull_meV_per_atom": 56, "magnetic_order": "none"}, "notes_on_the_results": {"notes": ["ε∞ is 4.26 and ε₀ is 17.2, and 1/ε∞ − 1/ε₀, as a mean over directions, is 0.176. The longitudinal polar modes that screen most lie between 64 and 89 meV.", "Electrons, at a point near k = (0.03, 0.37, 0.57): the conductivity mass is 2.6, and α uses ⟨√m⟩² = 2.0. Summed over the polar modes, α is 3.24, and with a mean phonon of 83 meV the length √(ħ/2mω) is 4.7 Å. The polaron is bound by 281 meV, and its mass is 5.6. With the band's anisotropy, the coupling adds to the polaron's mass, to first order, as α = 3.60 would in a round band. By direction and band, the masses run from about 1.1 to 4.5 or more, so one mass stands for them only roughly. So heavy a carrier, with so short a length, may really be a small polaron, which this model doesn't describe. Many carriers would lie further from the edge than the band was followed, so the conductivity mass and the polaron's mass are rough. At 0.41 Å⁻¹ from this edge the band is still within 0.05 eV of it, where even the heaviest fitted mass would put it 0.14 eV away. So the band is flatter along that way than the model takes it to be, or has another valley there, and these carriers' values are rough.", "Holes, at a point near k = (0.5, −0.18, 0.3): the conductivity mass is 2.3, and α uses ⟨√m⟩² = 2.5. Summed over the polar modes, α is 3.56, and with a mean phonon of 83 meV the length √(ħ/2mω) is 4.3 Å. The polaron is bound by 312 meV, and its mass is 7.0. With the band's anisotropy, the coupling adds to the polaron's mass, to first order, as α = 5.00 would in a round band. By direction and band, the masses run from about 0.70 to 8.9 or more, so one mass stands for them only roughly. So heavy a carrier, with so short a length, may really be a small polaron, which this model doesn't describe. Many carriers would lie further from the edge than the band was followed, so the conductivity mass and the polaron's mass are rough. The band is no ellipsoid, and by a rough estimate its warping could change the polaron's mass by over a fifth. So the polaron's mass counts as no value.", "Each band within 0.12 eV of an edge is calculated out to 0.4 Å⁻¹ from it, and interpolated smoothly between the calculated directions. The conductivity mass is from the carriers' mean squared speed in those bands, by Boltzmann's weights. Their kT is set to two fifths of the phonons' energy, so that a parabolic band's current would be carried at that energy.", "For the coupling and the range of masses, a band is taken as a parabola in each direction, which understates α and the polaron's mass where it flattens further out. Where it doesn't reach the phonons' energy, the parabola is fitted where it comes nearest to that, and is rough. In the coupling, a split-off band counts by its Boltzmann factor at 300 K, or is left out if it's over 0.04 eV away and flat in some direction. A polaron's mass is the conductivity mass times the factor that Feynman's whole solution gives for the ellipsoid that best fits its band.", "The remaining notes are on the crystal's structure and ground state.", "The crystal lies 56 meV per atom above another structure of this formula, one from the Materials Project in space group P6_3cm."]}, "run_times": {"this_property": ["r²SCAN DFPT Γ-point phonons, permittivity and Born charges with their ground state (10 atoms, 98 k-points, further k-points of its own for the field's response): 17 s on 16 vCPUs (Intel Xeon).", "r²SCAN single point with band energies, 2 runs (10 atoms, 98 k-points, bands at 393 k-points): 12 to 19 s each on 16 vCPUs (Intel Xeon).", "r²SCAN single point with band energies, 2 runs (10 atoms, 98 k-points, bands at 1 k-point): 6 to 7 s each on 4 vCPUs (Intel Xeon).", "r²SCAN single point with band energies (10 atoms, 98 k-points, bands at 393 k-points): 64 s on 4 vCPUs (Intel Xeon).", "Together these used 18 vCPU-minutes."]}}